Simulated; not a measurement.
{"formula": "Sr6YSc(BO3)6", "space_group": "R-3", "property": "band gap", "method": {"name": "HSE06, without phonons or spin–orbit coupling, but for the values that name the coupling", "program": "dft"}, "notes": ["HSE06's band edges were sought on its k-mesh, at points where the ground state's bands lie at or near their edges, and where its own levels pointed to a narrower gap. So a place that symmetry doesn't fix is usually taken from those bands, and is only rough.", "Coordinates of k are in the reciprocal axes of the conventional cell."], "structure": {"cell": {"a": 12.252, "c": 9.268}, "sites": [["Sr", "18f", 0.0427, 0.4696, 0.3093], ["Y", "3a", 0, 0, 0], ["Sc", "3b", 0, 0, 0.5], ["B", "18f", 0.0574, 0.1968, 0.2385], ["O", "18f", 0.0023, 0.2627, 0.19], ["O", "18f", 0.0381, 0.8739, 0.147], ["O", "18f", 0.0498, 0.164, 0.3829]], "relaxed_in": "r²SCAN", "starting_structure": "a measured one from the Crystallography Open Database"}, "values": {"band_gap_eV": 6.55, "gap_type": "indirect", "valence_top_at": "near k = (0.67, −0.56, 0.17)", "conduction_bottom_at": "Γ", "least_direct_gap_eV": 6.61, "least_direct_gap_at": "Γ", "band_gap_with_spin_orbit_eV": 6.55}, "ground_state": {"method": "r²SCAN", "program": "dft", "energy_above_hull_meV_per_atom": 0, "band_gap_eV": 5.25, "magnetic_order": "none"}, "notes_on_the_results": {"notes": ["Spin–orbit coupling doesn't change the gap in r²SCAN on this structure, and so is taken not to change HSE06's."], "on_the_method": {"known_error": "In our tests on 19 crystals other than halides to which it gave over 6 eV, HSE06 missed the measured gap, mostly an edge of absorption, by 0.65 eV on average, and was usually too narrow."}}, "run_times": {"this_property": ["HSE06 single point with band energies (32 atoms, 3×3×3 k-mesh, bands at 1 k-point): 53 s on 16 vCPUs (AMD EPYC).", "r²SCAN+SOC single point with band energies (32 atoms, 3×3×3 k-mesh, with a search for the band edges): 9.7 min on 16 vCPUs (AMD EPYC).", "Together these used 2.8 vCPU-hours.", "Of these, the runs added for a study of the band edges with spin–orbit coupling used 2.6 vCPU-hours."]}}